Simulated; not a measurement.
{"material": "amorphous SiO₂/largely crystalline HfO₂ with an oxide layer of 75% Ca and 25% Nb", "family": "dipole layers between amorphous silica and largely crystalline hafnia", "design": {"dopant": "Nb", "codopant": "Ca", "share": 75}, "added_cations_1e14_per_cm2": {"Ca": 5.44, "Nb": 1.81}, "method": "Learned potentials made this structure. NEP89 quenched the two films, and PET-MAD relaxed them, and then, with every mass set to 25 u, melted the middle of the stack at 5000 K, held it at 3200 K for 4.5 ps, cooled it to 1400 K in 9 ps and then to 100 K, and relaxed it. r²SCAN at 500 eV (PAW, Γ point, dipole correction) then relaxed it for up to 12 steps, towards 0.12 eV/Å. Atoms tagged 0 stayed where the potentials put them, and those tagged 2 moved as one body. The undoped stacks' and crystalline oxides' values were calculated beforehand in the DFT code, with the same PAW files. A threshold shift is the vacuum step of a blank, which is the same stack with a layer of HfO₂, less this stack's.", "check_against_measurements": "This method missed its check: for six elements, differences between mean shifts were 0.32 V off, where 0.25 was allowed and predicting no change gives 0.44. That supports a large change's direction, and not its size. The other quantities are unchecked. No measured shift was compared for Ca. No measured shift was compared for Nb.", "limits": "There is no silicon channel, gate metal or fixed charge, and the layer was put at the interface by hand. The potentials have no explicit long-range electrostatics. PET-MAD's energies favour large dipoles more than r²SCAN's do, so it probably exaggerates differences between layers. The slab's free faces can set its gap. The melt's height is fixed by an assumed volume for each oxide, which the added thickness mostly repeats.", "note": "This is one small glass. Its step scatters from glass to glass by 0.6 to 1.2 V, depending on the layer, so only the mean of many is a prediction. A state's shares are as the DFT code divides it among the atoms, and another division would give other shares.", "zero_of_the_shifts": "The blank only adds HfO₂ to HfO₂, which should shift nothing, yet its vacuum step lies 0.26 ± 0.05 V from that of the stack with no layer, for an unknown cause. So the zero of these shifts is unsure by about that much, and those from the blank were mostly more negative than the measured ones.", "threshold_shift_of_all_cells_V": {"mean": -0.777, "standard_error": 0.077, "cells": 128, "mean_from_the_stack_with_no_layer": -0.513}, "r2SCAN": {"vacuum_step_hafnia_less_silica_eV": -0.379, "slab_gap_eV": 3.359, "highest_filled_state_shares": {"O": 0.95, "Si": 0.0, "Hf": 0.04, "Ca": 0.0, "Nb": 0.0}, "lowest_empty_state_shares": {"O": 0.32, "Si": 0.01, "Hf": 0.09, "Ca": 0.0, "Nb": 0.58}, "threshold_shift_V": -1.261, "largest_force_left_eV_per_angstrom": 0.105, "dopants": {"Ca": {"effective_coordination_number": 4.49, "oxygen_bond_angstrom": 2.337, "share_of_its_oxygens_on_Si": 0.43, "share_of_its_oxygens_on_Hf": 0.57}, "Nb": {"effective_coordination_number": 4.05, "oxygen_bond_angstrom": 1.905, "share_of_its_oxygens_on_Si": 0.4, "share_of_its_oxygens_on_Hf": 0.5}}, "Si_O_Si_bridges": 42, "oxygens_on_one_Si": 13, "O_O_bonds": 0}, "HSE06_on_that_structure": {"vacuum_step_hafnia_less_silica_eV": -0.476, "slab_gap_eV": 4.483}, "structure_from_the_learned_potentials": {"cell_angstrom": [10.5, 10.5, 29.0], "elements": "O O Si O Si O Si O O O O Si O Si O O Si O O O O O O Si O O O O Si O O O Si Si Si O O Si O O Si O Si O O Si Si O O Si O Si Si O Si Si O O O O O O O O O O O Si O O Si Si O O Hf Hf O O O Hf Hf O O O O Hf Hf O Hf O Hf Hf O O O O O O O Hf Hf O O O O O O O O O Hf Hf O O O Hf Hf O O Hf O Hf O O O O Hf O Hf Hf O Hf Hf O O O O O Hf O Hf O O O Ca O Ca O Ca Nb O Ca Nb O Ca O O O O O Ca O O", "tags": "0000110011101101010100000011000010000101101100111010111101000110010010101112212211121221222121112122111121111221121212222122211122211222121212211111111111111111111", "positions_angstrom": [[2.664, 7.051, 7.668], [5.564, 3.476, 8.14], [6.219, 0.589, 7.17], [2.446, 10.055, 9.08], [1.528, 3.445, 14.216], [6.119, 9.378, 9.731], [6.163, 3.412, 6.639], [1.375, 8.033, 5.636], [9.674, 8.55, 11.831], [6.724, 6.861, 10.32], [9.671, 0.473, 12.735], [8.824, 4.387, 7.457], [0.072, 2.813, 14.689], [5.505, 2.529, 11.494], [7.292, 1.156, 8.282], [0.847, 5.553, 10.819], [5.41, 6.345, 6.146], [4.181, 7.336, 9.881], [6.736, 7.254, 5.836], [0.293, 10.4, 10.297], [0.376, 8.959, 7.887], [8.032, 5.595, 8.137], [9.531, 3.603, 8.698], [0.558, 3.048, 8.72], [3.46, 4.846, 8.718], [6.916, 9.828, 6.435], [1.769, 4.975, 14.722], [5.851, 1.263, 10.531], [0.179, 8.973, 6.289], [4.008, 6.889, 5.452], [3.392, 2.081, 8.74], [5.607, 4.732, 5.822], [0.505, 4.122, 11.439], [7.649, 8.38, 6.627], [3.836, 6.4, 8.595], [9.908, 4.815, 6.317], [5.872, 1.86, 6.173], [9.589, 10.122, 11.373], [5.21, 6.528, 7.744], [1.148, 7.96, 10.207], [4.078, 9.056, 12.967], [7.77, 8.082, 8.238], [5.546, 8.045, 10.462], [9.233, 6.69, 10.274], [9.162, 8.438, 5.99], [3.307, 0.58, 8.118], [7.996, 6.813, 9.236], [4.694, 9.838, 14.278], [9.528, 4.011, 12.008], [0.934, 4.253, 6.211], [1.546, 3.494, 12.575], [4.21, 3.451, 9.004], [6.903, 0.331, 9.757], [0.614, 2.68, 17.368], [1.039, 9.298, 9.333], [10.27, 2.072, 16.121], [0.987, 2.714, 5.59], [4.485, 3.454, 10.594], [1.383, 4.032, 7.741], [1.86, 5.415, 5.578], [4.829, 0.07, 7.866], [0.991, 2.987, 10.271], [8.251, 0.09, 10.578], [2.594, 0.757, 6.662], [7.766, 3.491, 6.658], [6.514, 1.32, 14.924], [0.278, 0.039, 5.782], [2.464, 6.873, 6.048], [5.283, 8.409, 12.016], [0.528, 1.597, 7.971], [0.154, 7.09, 11.185], [1.073, 1.298, 6.441], [3.025, 7.409, 16.111], [7.781, 3.585, 19.724], [6.351, 5.11, 19.238], [2.501, 8.786, 23.128], [1.031, 8.788, 21.734], [10.088, 5.338, 17.566], [9.002, 8.797, 21.527], [2.503, 1.784, 23.127], [6.843, 8.502, 19.228], [7.321, 8.904, 14.735], [2.716, 7.048, 19.042], [1.356, 0.037, 23.548], [7.857, 6.672, 19.378], [2.502, 5.282, 23.125], [10.419, 3.535, 22.012], [0.425, 10.484, 19.807], [7.756, 5.287, 23.112], [3.8, 7.034, 23.497], [5.165, 7.036, 22.022], [0.936, 1.905, 19.29], [3.799, 0.035, 23.502], [2.84, 2.269, 18.897], [0.253, 7.19, 19.988], [0.767, 8.221, 15.099], [9.002, 1.786, 21.53], [6.134, 1.895, 18.076], [1.034, 5.284, 21.729], [5.163, 0.036, 22.024], [9.152, 3.714, 18.207], [5.705, 8.71, 17.482], [0.185, 3.598, 19.853], [2.961, 9.836, 18.518], [3.748, 8.79, 21.542], [3.024, 9.989, 12.246], [5.404, 7.111, 19.79], [4.775, 5.436, 17.894], [7.51, 4.21, 14.382], [6.278, 8.787, 21.728], [5.166, 3.535, 22.021], [9.38, 10.168, 18.014], [9.22, 1.641, 18.73], [6.28, 1.784, 21.735], [5.123, 3.704, 19.97], [10.421, 7.036, 22.01], [1.705, 8.676, 19.611], [9.053, 7.039, 23.48], [6.61, 0.034, 23.546], [7.755, 8.787, 23.113], [9.006, 5.288, 21.527], [4.166, 7.262, 17.73], [1.355, 3.536, 23.548], [9.051, 0.039, 23.49], [3.752, 1.783, 21.541], [7.975, 10.176, 19.556], [9.646, 6.995, 18.411], [7.347, 4.584, 17.478], [7.757, 1.785, 23.117], [10.417, 0.039, 22.014], [3.8, 3.531, 23.497], [4.314, 0.977, 18.442], [7.236, 1.591, 19.701], [6.28, 5.287, 21.727], [6.61, 3.539, 23.543], [1.358, 7.033, 23.543], [0.442, 8.708, 17.938], [9.05, 3.538, 23.483], [6.791, 3.359, 15.933], [3.752, 5.282, 21.541], [4.41, 1.639, 14.676], [1.034, 1.787, 21.732], [6.612, 7.038, 23.541], [5.475, 0.101, 19.881], [2.451, 1.415, 11.548], [4.875, 3.309, 15.532], [7.656, 5.244, 12.346], [10.429, 0.446, 16.206], [9.504, 9.179, 14.157], [1.851, 6.924, 14.375], [7.769, 0.079, 16.804], [8.504, 2.407, 13.254], [6.384, 9.994, 15.79], [8.762, 2.634, 16.396], [3.053, 4.669, 19.448], [0.645, 6.872, 12.826], [8.387, 8.417, 17.755], [6.825, 3.276, 11.908], [3.291, 7.658, 13.459], [4.277, 0.52, 16.47], [2.124, 9.606, 16.339], [2.484, 2.219, 14.612], [4.527, 1.988, 12.663]]}, "structure_after_r2SCAN": {"cell_angstrom": [10.5, 10.5, 29.0], "elements": "O O Si O Si O Si O O O O Si O Si O O Si O O O O O O Si O O O O Si O O O Si Si Si O O Si O O Si O Si O O Si Si O O Si O Si Si O Si Si O O O O O O O O O O O Si O O Si Si O O Hf Hf O O O Hf Hf O O O O Hf Hf O Hf O Hf Hf O O O O O O O Hf Hf O O O O O O O O O Hf Hf O O O Hf Hf O O Hf O Hf O O O O Hf O Hf Hf O Hf Hf O O O O O Hf O Hf O O O Ca O Ca O Ca Nb O Ca Nb O Ca O O O O O Ca O O", "tags": "0000110011101101010100000011000010000101101100111010111101000110010010101112212211121221222121112122111121111221121212222122211122211222121212211111111111111111111", "positions_angstrom": [[2.664, 7.051, 7.668], [5.564, 3.476, 8.14], [6.219, 0.589, 7.17], [2.446, 10.055, 9.08], [1.591, 3.512, 14.134], [6.142, 9.369, 9.69], [6.163, 3.412, 6.639], [1.375, 8.033, 5.636], [9.669, 8.562, 11.796], [6.724, 6.851, 10.291], [9.725, 0.479, 12.709], [8.824, 4.387, 7.457], [0.125, 2.868, 14.537], [5.529, 2.526, 11.435], [7.292, 1.156, 8.282], [0.856, 5.576, 10.726], [5.41, 6.345, 6.146], [4.189, 7.339, 9.873], [6.736, 7.254, 5.836], [0.25, 10.415, 10.244], [0.376, 8.959, 7.887], [8.032, 5.595, 8.137], [9.531, 3.603, 8.698], [0.558, 3.048, 8.72], [3.46, 4.846, 8.718], [6.916, 9.828, 6.435], [1.83, 5.012, 14.698], [5.801, 1.253, 10.462], [0.179, 8.973, 6.289], [4.008, 6.889, 5.452], [3.392, 2.081, 8.74], [5.607, 4.732, 5.822], [0.541, 4.164, 11.391], [7.649, 8.38, 6.627], [3.836, 6.4, 8.595], [9.908, 4.815, 6.317], [5.872, 1.86, 6.173], [9.585, 10.132, 11.351], [5.21, 6.528, 7.744], [1.161, 7.985, 10.198], [4.104, 9.081, 12.89], [7.77, 8.082, 8.238], [5.563, 8.046, 10.431], [9.239, 6.708, 10.257], [9.162, 8.438, 5.99], [3.307, 0.58, 8.118], [8.006, 6.814, 9.229], [4.719, 9.867, 14.19], [9.57, 4.021, 11.962], [0.934, 4.253, 6.211], [1.633, 3.607, 12.503], [4.21, 3.451, 9.004], [6.898, 0.331, 9.746], [0.69, 2.777, 17.198], [1.037, 9.313, 9.328], [10.347, 2.136, 15.97], [0.987, 2.714, 5.59], [4.516, 3.49, 10.578], [1.383, 4.032, 7.741], [1.86, 5.415, 5.578], [4.829, 0.07, 7.866], [1.01, 2.988, 10.257], [8.217, 0.127, 10.623], [2.594, 0.757, 6.662], [7.766, 3.491, 6.658], [6.558, 1.377, 14.775], [0.278, 0.039, 5.782], [2.464, 6.873, 6.048], [5.323, 8.442, 11.971], [0.528, 1.597, 7.971], [0.172, 7.101, 11.162], [1.073, 1.298, 6.441], [3.09, 7.461, 15.99], [7.871, 3.662, 19.544], [6.438, 5.191, 19.069], [2.577, 8.858, 22.939], [1.107, 8.861, 21.545], [10.138, 5.427, 17.356], [9.078, 8.869, 21.338], [2.579, 1.856, 22.938], [6.954, 8.58, 19.08], [7.307, 8.892, 14.568], [2.787, 7.094, 18.891], [1.431, 0.109, 23.359], [7.952, 6.733, 19.198], [2.578, 5.354, 22.936], [10.495, 3.607, 21.823], [0.532, 10.555, 19.62], [7.832, 5.359, 22.923], [3.876, 7.106, 23.308], [5.241, 7.108, 21.833], [1.004, 1.985, 19.123], [3.875, 0.107, 23.314], [2.903, 2.298, 18.706], [0.34, 7.251, 19.806], [0.834, 8.284, 14.992], [9.078, 1.858, 21.341], [6.241, 1.932, 17.876], [1.11, 5.356, 21.54], [5.239, 0.108, 21.835], [9.237, 3.799, 18.025], [5.818, 8.8, 17.329], [0.27, 3.687, 19.669], [3.116, 9.826, 18.358], [3.824, 8.862, 21.353], [3.052, 10.007, 12.155], [5.492, 7.206, 19.614], [4.864, 5.547, 17.736], [7.534, 4.239, 14.269], [6.353, 8.859, 21.539], [5.242, 3.607, 21.832], [9.475, 10.241, 17.841], [9.317, 1.72, 18.558], [6.356, 1.856, 21.546], [5.209, 3.757, 19.768], [10.497, 7.108, 21.821], [1.795, 8.732, 19.453], [9.128, 7.111, 23.291], [6.685, 0.106, 23.357], [7.83, 8.859, 22.924], [9.081, 5.36, 21.338], [4.254, 7.37, 17.611], [1.431, 3.608, 23.359], [9.127, 0.111, 23.301], [3.827, 1.855, 21.352], [8.064, 10.271, 19.361], [9.738, 7.073, 18.234], [7.409, 4.643, 17.318], [7.833, 1.857, 22.929], [10.493, 0.111, 21.826], [3.876, 3.604, 23.308], [4.401, 1.03, 18.296], [7.329, 1.681, 19.532], [6.356, 5.359, 21.538], [6.686, 3.612, 23.354], [1.434, 7.105, 23.354], [0.542, 8.774, 17.769], [9.126, 3.61, 23.294], [6.836, 3.38, 15.824], [3.827, 5.354, 21.352], [4.458, 1.693, 14.602], [1.109, 1.859, 21.544], [6.687, 7.11, 23.352], [5.572, 0.174, 19.714], [2.455, 1.458, 11.591], [4.911, 3.362, 15.443], [7.674, 5.232, 12.278], [10.548, 0.518, 16.068], [9.514, 9.193, 14.124], [1.912, 6.96, 14.323], [7.921, 0.109, 16.541], [8.536, 2.404, 13.182], [6.449, 10.023, 15.642], [8.832, 2.679, 16.233], [3.14, 4.725, 19.24], [0.67, 6.864, 12.773], [8.475, 8.498, 17.609], [6.877, 3.236, 11.818], [3.321, 7.678, 13.355], [4.348, 0.566, 16.346], [2.198, 9.68, 16.199], [2.523, 2.249, 14.486], [4.549, 1.999, 12.596]]}, "run_times": ["melt and quench of 2 cells with the learned potential PET-MAD, 64 runs (163 atoms): 3,437 to 7,328 s each on 4 vCPUs (AMD EPYC).", "r²SCAN relaxation, 128 runs (163 atoms): 124 to 927 s each on 16 vCPUs (AMD EPYC, Intel Xeon).", "HSE06 single point, 4 runs (163 atoms): 582 to 1,084 s each on 16 vCPUs (AMD EPYC, Intel Xeon)."]}